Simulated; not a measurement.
{"formula": "BaSrYCu4O8", "space_group": "Amm2", "property": "altermagnetism and spin splitting", "method": {"name": "r²SCAN", "program": "dft", "known_error": "Its classing of a given order agreed with a second analysis for all 137 antiferromagnets in our tests, so it is as sure as the calculated order and structure."}, "notes": ["These values belong to the calculated collinear order, which may well not be the real one, and another order would have others.", "The remaining notes are on the crystal's structure and ground state.", "Without a U, r²SCAN can turn an insulating oxide or halide with moments into a metal.", "r²SCAN can give a metal moments that are too large, or that the real one lacks, and can choose the wrong order."], "structure": {"cell": {"a": 3.801, "b": 3.844, "c": 26.808}, "sites": [["Ba", "2a", 0, 0, 0], ["Sr", "2a", 0, 0, 0.2695], ["Y", "2a", 0, 0, 0.1374], ["Cu", "2b", 0.5, 0, 0.4209], ["Cu", "2b", 0.5, 0, 0.5757], ["Cu", "2b", 0.5, 0, 0.6995], ["Cu", "2b", 0.5, 0, 0.8465], ["O", "2a", 0, 0, 0.5846], ["O", "2a", 0, 0, 0.6915], ["O", "2b", 0.5, 0, 0.0845], ["O", "2b", 0.5, 0, 0.1919], ["O", "2b", 0.5, 0, 0.3506], ["O", "2b", 0.5, 0, 0.489], ["O", "2b", 0.5, 0, 0.7791], ["O", "2b", 0.5, 0, 0.9161]], "relaxed_in": "r²SCAN", "starting_structure": "a calculated one from the Materials Project"}, "values": {"is_altermagnet": false, "largest_spin_moment_within_a_sphere_μB": 0.47}, "ground_state": {"method": "r²SCAN", "program": "dft", "energy_above_hull_meV_per_atom": 12, "magnetic_order": "antiferromagnetic"}, "notes_on_the_results": {"notes": ["In the calculated order, spins are parallel out to 3.32 Å, and opposed in all of the Cu2–Cu2 pairs at 3.80 Å and in all of the Cu3–Cu3 pairs at 3.80 Å. An element's sites are numbered as they come in the structure. The real crystal's pattern can be another.", "It isn't an altermagnet, since a translation takes one spin's atoms to the other's, which makes the two spins' bands the same at every k-point. None of the orders that were searched is one."]}}